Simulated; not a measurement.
{"formula": "Ca2Zn", "space_group": "I4/mmm", "property": "Bader charges", "method": {"name": "r²SCAN, with Bader's analysis of the density", "program": "our DFT code", "known_error": "In our tests on over 100 crystals, our DFT code's and VASP's mean charges of an element differed by 0.01 e in the median, and by about 0.3 e at most, in perchlorates, where our DFT code's match a calculation with all the electrons."}, "notes": ["A Bader charge is not an oxidation state: in a salt it's usually smaller, and in an alloy it also counts how the atoms share the space.", "Our own script averages the atoms' charges, and gives any maximum of the density on a bond between two like atoms of a non-metal or metalloid to those atoms.", "Electrons between the atoms, as in an electride, count as an atom's unless the density has a maximum there."], "caution": "The crystal's structure or ground state is in some doubt; see the notes after the results.", "structure": {"cell": {"a": 3.703, "c": 13.239}, "sites": [["Ca", "4e", 0, 0, 0.3661], ["Zn", "2a", 0, 0, 0]], "relaxed_in": "r²SCAN", "starting_structure": "a calculated one from the Open Quantum Materials Database"}, "values": {"mean_charges_e": {"Ca": 1.14, "Zn": -2.29}, "mean_basin_volumes_Å3": {"Ca": 19.9, "Zn": 51.0}}, "ground_state": {"method": "r²SCAN", "program": "our DFT code", "energy_above_hull_meV_per_atom": 0, "magnetic_order": "none"}, "notes_on_the_results": {"notes": ["The remaining notes are on the crystal's structure and ground state.", "Learned potentials relaxed some other structures of this formula and put them higher, and DFT didn't calculate them, so one may still be lower."]}, "run_times": {"this_property": ["Our DFT code, r²SCAN single point with Bader charges (3 atoms, 2,352 k-points): 16 s on 4 vCPUs (AMD EPYC)."]}}